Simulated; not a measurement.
{"formula": "Ba4CeRh3O12", "space_group": "C2/m", "property": "relaxed structure and formation energy", "method": {"name": "r²SCAN", "program": "dft", "known_error": "On oxides and halides in our tests, it missed measured formation enthalpies by 0.07 eV per atom and volumes by 1% on average. Its competing phases and elements may have used any of our builds. Put on one zero, their energies agreed within 0.13 meV per atom in nine of ten, but about one magnetic run in fifty ended in another state."}, "notes": ["A learned potential took the relaxation's first steps, and DFT finished it. No distortion of lower symmetry was looked for, except any that an order of spins or orbitals brings, so the crystal may be unstable against one.", "The hull is built from a list of measured and predicted phases of these elements, in the same method. Most of those were relaxed by a learned potential and then loosely by DFT, which in a few left the potential's cell as it was.", "In our tests the cohesive energies of 22 transition metals missed by 0.4 eV per atom on average, and a compound carries its elements' errors in proportion.", "The states at the Fermi level are averaged over about 0.1 eV.", "A label such as Ba1 counts that element's sites, in the structure's order.", "The formation energy is relative to bcc Ba, fcc Ce, fcc Rh and O₂ molecules.", "Our list of phases has no other structure of this formula, so none was compared.", "r²SCAN leaves the 4f electron of trivalent Ce at the Fermi level, which can make an insulator a metal. A partly filled 4f shell has several states in r²SCAN, and a calculation can end in one that is up to 0.1 eV per atom above the lowest.", "Without a U, r²SCAN can turn an insulating oxide or halide with moments into a metal.", "r²SCAN can give a metal moments that are too large, or that the real one lacks, and can choose the wrong order."], "caution": "Some of these results are doubtful; see the notes after them.", "structure": {"cell": {"a": 10.189, "b": 5.887, "c": 10.328, "beta": 109.79}, "sites": [["Ba", "4i", 0.1307, 0, 0.3922], ["Ba", "4i", 0.2817, 0, 0.8502], ["Ce", "2a", 0, 0, 0], ["Rh", "2d", 0, 0.5, 0.5], ["Rh", "4i", 0.4183, 0, 0.2462], ["O", "4i", 0.223, 0, 0.1253], ["O", "4i", 0.3822, 0, 0.6208], ["O", "8j", 0.0376, 0.2625, 0.8655], ["O", "8j", 0.1196, 0.2649, 0.6263]], "relaxed_in": "r²SCAN", "before_relaxation": {"source": "a guess, made by putting other elements into another crystal's structure, and relaxing or resizing it with learned potentials", "space_group": "C2/m", "cell": {"a": 10.191, "b": 5.877, "c": 10.512, "beta": 111.33}, "sites": [["Ba", "4i", 0.1308, 0, 0.3911], ["Ba", "4i", 0.2776, 0, 0.8522], ["Ce", "2a", 0, 0, 0], ["Rh", "2d", 0, 0.5, 0.5], ["Rh", "4i", 0.4248, 0, 0.2432], ["O", "4i", 0.2304, 0, 0.1111], ["O", "4i", 0.3786, 0, 0.6127], ["O", "8j", 0.0243, 0.2614, 0.8612], ["O", "8j", 0.117, 0.2684, 0.6326]]}}, "values": {"formation_energy_eV_per_atom": -2.28, "energy_above_hull_meV_per_atom": 0, "cohesive_energy_eV_per_atom": 5.41, "band_gap_eV": 0.0, "states_at_fermi_level_per_eV_per_atom": 0.31, "unenhanced_sommerfeld_coefficient_mJ_per_K2_per_mol_of_atoms": 0.74, "density_g_per_cm3": 6.78, "volume_Å3_per_atom": 14.57, "magnetic_order": "ferromagnetic", "kind_of_order_is_decided_in_this_method": false, "net_moment_μB_per_formula_unit": 0.97, "dimensions_of_bonding": 3, "is_polar": false, "nearest_neighbours_Å": {"Rh–O": 1.96, "Ce–O": 2.2, "Ba–O": 2.81}, "neighbours": {"Ba1 and Ba2": "12 O at 2.81 to 3.21 Å", "Ce": "6 O at 2.20 Å [CeO₆ octahedron]", "Rh1": "6 O (2 at 2.00 and 4 at 2.01 Å) and 2 Rh at 2.47 Å [RhO₆ octahedron]", "Rh2": "6 O (3 at 1.96, 1 at 2.03 and 2 at 2.04 Å) and 1 Rh at 2.47 Å [RhO₆ octahedron, angles 86 to 92°]", "O1 and O3": "1 Rh at 1.96 Å, 1 Ce at 2.20 Å and 4 Ba at 2.91 to 3.21 Å", "O2 and O4": "2 Rh at 2.00 to 2.04 Å (75° apart) and 4 Ba at 2.81 to 2.96 Å"}, "shortest_distances_of_other_pairs_Å": {"Ba–Rh": 3.52, "Ba–Ce": 3.69, "Ba–Ba": 3.98}, "lowest_mixture_of_other_formulas": [{"formula": "Ba6Rh5O16", "space_group": "Cmce", "share_of_atoms": 0.675, "formation_energy_eV_per_atom": -1.955, "structure_is_by_analogy": true}, {"formula": "Ba2CeRhO6", "space_group": "Fm-3m", "share_of_atoms": 0.25, "formation_energy_eV_per_atom": -2.667, "structure_is_from": "Alexandria"}, {"formula": "CeO2", "space_group": "Fm-3m", "share_of_atoms": 0.075, "formation_energy_eV_per_atom": -3.718, "structure_is_from": "the Materials Project"}], "energy_above_that_mixture_meV_per_atom": -15}, "notes_on_the_results": {"notes": ["Through its 12 O, Ba1 shares faces with 7 Ba, 1 Ce and 6 Rh, and corners with 9 Ba and 3 Rh. Through its 12 O, Ba2 shares faces with 7 Ba, 3 Ce and 4 Rh, and corners with 9 Ba and 3 Rh. Through its 6 O, Ce shares faces with 8 Ba, and corners with 6 Rh. Through its 6 O, Rh1 shares faces with 6 Ba and 2 Rh, and corners with 6 Ba. Through its 6 O, Rh2 shares faces with 7 Ba and 1 Rh, and corners with 3 Ba and 3 Ce.", "The magnetic order is undecided, since the lowest states are too close to rank with confidence.", "Its Fermi level lies about 0.6 eV below a gap of about 1.1 eV, with 3 holes between them for every 20 atoms."]}, "run_times": {"relaxation_and_ground_state": ["The learned potential PET-MAD, first guess at the structure, which DFT may not use (20 atoms): 14 s on 4 vCPUs (AMD EPYC).", "r²SCAN single point (20 atoms, 32 k-points, spin-polarised): 83 s on 4 vCPUs (Intel Xeon).", "r²SCAN single point, 12 runs (light settings): from 7 s (20 atoms, 108 k-points) to 70 s (40 atoms, 60 k-points, spin-polarised) on 16 vCPUs (AMD EPYC), summing to 5.6 min.", "r²SCAN relaxation, 8 runs (20 atoms): from 13 s (147 k-points, 3 steps) to 1.7 min (147 k-points, spin-polarised, 7 steps) on 16 vCPUs (AMD EPYC), summing to 6.0 min.", "r²SCAN single point with band energies, 2 runs (20 atoms, 288 k-points, spin-polarised): 32 s (bands at 69 k-points) and 62 s (bands at 232 k-points) on 16 vCPUs (AMD EPYC).", "Together these used 3.6 vCPU-hours."]}}